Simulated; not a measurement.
{"formula": "CdAl4As4Se", "space_group": "R3m", "property": "point defect", "of": {"defect": "Al on Cd's site"}, "method": {"name": "r²SCAN supercell at one k-point, searched from several starting structures in PBEsol, corrected for its size, and set against HSE06's band edges", "program": "VASP 6.6.1, with our DFT code for the band edges and the permittivity, and pydefect 0.10.1 for the correction", "known_error": "This sort of defect wasn't checked systematically, but donors' levels deeper than 0.1 eV were 0.4 eV from measured ones on average, and anion vacancies' 0.6 eV; formation energies were 0.5 eV off for Schottky and Frenkel pairs, nearly all in halides, and a like calculation of neutral oxygen vacancies was 0.8 eV off."}, "notes": ["Charges from +1 to −1 were calculated, in a supercell of 70 atoms whose images lie 10.7 Å apart. There, at one mean-value k-point, away from Γ, VASP relaxed eleven defect structures with PBEsol, and then, with r²SCAN, the best at each charge that the defect held. A relaxation stops, often at its first step in the second functional, once it is predicted to gain under 4 meV more in the first or 8 meV in the second, and that gain is counted. One that runs out of steps may have up to 50 meV left. The size correction (after Kumagai and Oba) uses a static permittivity of 10.2 to 10.5 by axis.", "Only the nearest neighbours are listed, so longer bonds may be left out.", "The remaining notes are on the crystal's structure and ground state.", "The gap in r²SCAN is typically 20 to 30% too narrow, by our tests."], "structure": {"cell": {"a": 4.05, "c": 50.354}, "sites": [["Cd", "3a", 0, 0, 0], ["Al", "3a", 0, 0, 0.1964], ["Al", "3a", 0, 0, 0.4], ["Al", "3a", 0, 0, 0.5944], ["Al", "3a", 0, 0, 0.7982], ["As", "3a", 0, 0, 0.0512], ["As", "3a", 0, 0, 0.2455], ["As", "3a", 0, 0, 0.4491], ["As", "3a", 0, 0, 0.8473], ["Se", "3a", 0, 0, 0.642]], "relaxed_in": "r²SCAN", "starting_structure": "a calculated one, made by putting other elements into a structure from the Materials Project or the Crystallography Open Database and relaxing it with the learned potential PET-OMat"}, "values": {"host_band_gap_eV": 2.24, "stable_charges": [1, 0], "transition_levels": [{"charges": "+1/0", "above_valence_band_eV": 2.19, "below_conduction_band_eV": 0.04, "kind": "shallow donor"}], "formation_energy_with_fermi_level_at_valence_band_top_eV": {"+1": -1.05, "0": 1.14, "-1": 3.48}, "formation_energy_with_fermi_level_in_mid_gap_eV": 0.07, "growth_for_these_energies": {"favours_the_defect": "most", "chemical_potentials_from_elements_at_0_K_eV": {"Al": -0.35, "Cd": 0.0}, "in_equilibrium_with": ["the phases into which the crystal would decompose, in its place", "elemental Cd", "solid CdSe from the Materials Project", "solid CdAl₂Se₄ from the Materials Project"]}, "opposite_growth": {"chemical_potentials_from_elements_at_0_K_eV": {"Al": -1.15, "Cd": -0.23}, "in_equilibrium_with": ["the phases into which the crystal would decompose, in its place", "solid AlAs from the Materials Project", "solid Cd₃As₂ from the Materials Project", "solid CdAs₂ from the Materials Project"], "adds_to_formation_energy_eV": 0.56}}, "ground_state": {"method": "r²SCAN", "program": "our DFT code", "energy_above_hull_meV_per_atom": 11, "magnetic_order": "none"}, "notes_on_the_results": {"notes": ["Aligned by the mean electrostatic potential, HSE06's valence-band top lies 0.24 eV below r²SCAN's, and its conduction-band bottom 0.07 eV above r²SCAN's, whose gap is 1.93 eV with the supercell's settings. Unless it is said below, a deep level stays put while those edges move, so its depth changes by that edge's shift.", "The level (+1/0) is shallow: no deeper state of its electron was found by a search that began in PBEsol, and a hydrogen-like model with a calculated band mass of 0.35 free-electron masses binds it by roughly 0.045 eV. No negative state was found to be stable in the gap (though the crossing (+1/−1) lies only 0.03 eV inside the conduction band).", "At a charge of +1, it has 3 Se at 2.41 Å and 1 As at 2.49 Å, where Cd had 1 As at 2.58 Å and 3 Se at 2.65 Å.", "At a charge of −1 it or the atoms near it can rearrange, but the best such structure that was found misses being stable by 0.10 eV where it comes nearest: it has 2 Se at 2.49 Å, 1 As at 2.54 Å and 2 Cd at 2.86 Å, where Cd had 1 As at 2.58 Å and 3 Se at 2.65 Å (of which 1 Se is now 3.05 Å away), and lies 0.9 Å off the site.", "These energies put the crystal 11 meV per atom above its competing phases of other formulas, which is within the functional's error, so it is taken as level with them, which narrows the chemical potentials' range or fixes them.", "With the Fermi level less than 1.05 eV above the valence-band top its energy is below zero, so it would form until it had pushed the Fermi level back."]}, "run_times": {"this_property": ["Our DFT code, r²SCAN single point (10 atoms, 49 k-points): 10 s on 4 vCPUs (AMD EPYC).", "Our DFT code, HSE06 single point with band energies (10 atoms, 49 k-points, bands at 1 k-point): 46 s on 16 vCPUs (AMD EPYC).", "Our DFT code, r²SCAN single point with band energies (10 atoms, 100 k-points, bands at 4 k-points): 12 s on 4 vCPUs (AMD EPYC).", "Our DFT code, r²SCAN DFPT Γ-point phonons, permittivity and Born charges with their ground state (10 atoms, 100 k-points, 675-point k-mesh for the density and further k-points of its own for the field's response): 54 s on 16 vCPUs (AMD EPYC).", "pydefect, finite-size charge corrections, 10 runs: 2 to 3 s each on 4 vCPUs, summing to 22 s.", "Its runs, timed or not, include those on the perfect crystal, and any on an element, but not those behind its hull of competing phases."]}}